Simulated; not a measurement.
{"formula": "TlCl", "space_group": "Pm-3m", "property": "the optical frequencies, with the atoms that move in each", "method": {"name": "lattice dynamics at Γ, starting from the crystal as relaxed in HSEsol", "program": "our DFT code", "run_in": "HSEsol", "as_run": ["Our DFT code calculated the vibrations at Γ by perturbation theory in HSEsol, for the relaxed crystal."], "in_general": "The harmonic frequencies at the zone centre of the primitive cell are calculated in the ground state's own method and magnetic order, for a metal or an insulator. They leave out the longitudinal shift, anharmonicity and the rest of the zone, so they can't show that a crystal is stable. Against 15 or more crystals' measurements, r²SCAN's and HSE06's highest frequency was typically 2 or 3% off, more if soft. Our DFT code gives the force constants, or VASP the forces on displaced atoms, from which our own scripts take them. The scripts impose the crystal's symmetry and the acoustic sum rule, and find the modes."}, "notes": ["Our DFT code calculated the vibrations at Γ by perturbation theory in HSEsol, for the relaxed crystal."], "values": {"lowest_optical_vibration_at_Γ_in_cm⁻¹": 46, "highest_vibration_at_Γ_without_the_longitudinal_shift_in_cm⁻¹": 46}, "structure": {"cell": {"a": 3.784}, "sites": [["Tl", "1a", 0, 0, 0], ["Cl", "1b", 0.5, 0.5, 0.5]], "relaxed_in": "HSEsol", "starting_structure": "a measured one from the Crystallography Open Database"}, "notes_on_the_results": {"notes": ["Optical vibrations at Γ in cm⁻¹: 46 (×3). Its kinetic energy is 85% Cl and 15% Tl. In a polar crystal these are the transverse frequencies.", "Each element's frequency in cm⁻¹, if one of its atoms moved in every primitive cell, all in step, with the other atoms held, as a root mean square over sites and directions: Tl 18 and Cl 43. That leaves out the forces between an atom and its own copies, the nearest 3.8 Å away, so an atom that moved alone could be far faster. The root mean square of all the frequencies at Γ, with the three acoustic ones as zero, is 33 cm⁻¹."]}, "run_times": {"this_calculation": ["Our DFT code, HSEsol DFPT Γ-point phonons with their ground state (2 atoms, 256 k-points): 20 s on 16 vCPUs (Intel Xeon)."]}}